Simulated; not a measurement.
{"formula": "Fe11Co5", "space_group": "P4/mmm", "property": "magnetic ground state among collinear orders", "method": {"name": "r²SCAN", "program": "dft", "known_error": "On metals of V to Ni other than oxides and halides in our tests, it told rightly whether a magnet has a net moment or is an antiferromagnet in 82 of 96, made strong magnets' net moments 14% too large on average, and gave moments to 13 of 22 that have no magnetic order. Its competing phases and elements may have used any of our builds. Put on one zero, their energies agreed within 0.13 meV per atom in nine of ten, but about one magnetic run in fifty ended in another state."}, "notes": ["The moments are spins alone, and a site's is that within a sphere whose radius is about 0.4 of its atom's shortest bond.", "A label such as Fe1 counts that element's sites, in the structure's order.", "Moments that are too large can reverse the polarisation's sign, as they do in iron.", "r²SCAN puts the magnetic metals Cr, Fe and Co too low in energy beside many of their compounds, so one that has been made can seem unstable, most of all where that element is among its competing phases.", "In our tests r²SCAN made most magnetic metals' net moments too large, a few by over half. A weak moment can be several times too large, and even a large one may not be real."], "caution": "Some of these results are doubtful; see the notes after them.", "values": {"magnetic_order": "ferromagnetic", "kind_of_order_is_decided_in_this_method": true, "net_moment_μB_per_formula_unit": 38.78, "magnetisation_T": 2.47, "site_moments_μB": {"Fe1": 2.69, "Fe2": 2.72, "Fe3": 2.64, "Fe4": 2.92, "Co1": 1.92, "Co2": 1.91, "Co3": 1.93}, "spin_polarisation_at_fermi_level_percent": -33, "list_of_orders": [{"order": "parallel spins", "energy_meV_per_magnetic_atom": 0}, {"order": "parallel spins on Fe2, Fe3, Fe4, Co1, Co2 and Co3 with Fe1 opposed", "energy_meV_per_magnetic_atom": 95}, {"order": "parallel spins on Fe1, Fe3, Fe4, Co1, Co2 and Co3 with Fe2 opposed", "energy_meV_per_magnetic_atom": 97}, {"order": "spins opposed in all of the Co1–Fe4 pairs at 2.45 Å, none of the Fe3–Fe4 pairs at 2.45 Å, none of the Fe2–Fe4 pairs at 2.46 Å and all of the Fe1–Fe4 pairs at 2.47 Å", "energy_meV_per_magnetic_atom": 199}]}, "structure": {"cell": {"a": 5.686, "c": 5.662}, "sites": [["Fe", "1a", 0, 0, 0], ["Fe", "1b", 0, 0, 0.5], ["Fe", "1c", 0.5, 0.5, 0], ["Fe", "8r", 0.2513, 0.2513, 0.2507], ["Co", "1d", 0.5, 0.5, 0.5], ["Co", "2e", 0, 0.5, 0.5], ["Co", "2f", 0, 0.5, 0]], "relaxed_in": "r²SCAN", "starting_structure": "a calculated one from the Open Quantum Materials Database"}, "ground_state": {"method": "r²SCAN", "program": "dft", "energy_above_hull_meV_per_atom": 4}, "notes_on_the_results": {"notes": ["By their coarse meshes of k-points, the list's energies can be several meV off.", "The polarisation is averaged over about 0.1 eV, and is negative since it favours the minority spin.", "This is the lowest state found from 38 collinear starts. The list's distances and energies, per Fe or Co atom, are from rougher runs with fewer k-points, on the structure relaxed from parallel spins. With the two compared states relaxed and with the full k-points, the best other state (spins opposed in none of the Co1–Fe4 pairs at 2.45 Å, none of Fe3–Fe4 at 2.45 Å, all of Fe2–Fe4 at 2.46 Å and all of Fe1–Fe4 at 2.47 Å) lies 198 meV per Fe or Co atom higher. The list leaves out further states, from +98 up."]}}